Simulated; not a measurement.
{"material": "amorphous In₇₀Ge₃₀ oxide", "nominal_atomic_percent": {"Ge": 11.32, "In": 26.42, "O": 62.26}, "how_its_cells_were_made": "The learned potential PET-MAD-S 1.6 cooled 6 melts of about 98 atoms (starting temperature 3300 to 3800 K) at 72 to 83 K/ps, with its pressure corrected to DFT's, to 45% of their starting temperature, and then to 300 K in a few ps. VASP, in r²SCAN+rVV10 without spin, then relaxed each glass's atoms and volume at 0 K. Springs kept the hot anions from pairing. So fast a quench leaves more disorder than a real glass has, and the composition may really crystallise or unmix.", "cell": "Number 4 of 6. One cell's values scatter about the glass's.", "atoms_in_the_cell": {"Ge": 11, "In": 26, "O": 61}, "structure": {"method": "A learned potential's quench, last relaxed in r²SCAN+rVV10 by our DFT code.", "cubic_cell_side_angstrom": 10.78, "positions_angstrom": {"Ge": [[9.89, 3.56, 2.78], [5.8, 9.4, 7.43], [6.47, 8.47, 0.84], [10.41, 0.74, 1.05], [7.74, 3.53, 0.53], [5.07, 3.97, 9.32], [10.18, 8.33, 4.39], [1.59, 7.79, 0.71], [6.15, 5.01, 3.13], [1.15, 1.48, 5.98], [2.27, 2.87, 3.39]], "In": [[3.92, 9.71, 10.41], [6.76, 7.93, 4.46], [7.78, 4.01, 8.41], [1.27, 9.76, 8.39], [4.23, 1.25, 7.81], [3.47, 4.88, 0.92], [8.95, 5.22, 5.48], [7.37, 2.35, 5.21], [8.33, 0.02, 3.26], [9.13, 6.64, 1.98], [1.56, 5.6, 4.87], [9.19, 9.07, 10.48], [4.7, 0.55, 4.81], [8.77, 10.06, 6.72], [5.39, 1.85, 1.82], [1.7, 4.13, 8.04], [7.09, 0.83, 9.64], [10.23, 1.87, 8.6], [10.51, 6.92, 7.82], [3.12, 6.81, 8.47], [2.0, 10.48, 3.06], [2.59, 1.86, 10.78], [3.36, 8.37, 5.72], [6.89, 6.8, 7.84], [3.86, 7.66, 2.87], [4.51, 4.13, 6.13]], "O": [[4.84, 7.27, 4.74], [7.26, 9.92, 0.17], [7.41, 8.86, 8.16], [2.59, 8.98, 1.62], [7.54, 6.63, 5.88], [4.03, 5.44, 9.76], [0.48, 2.86, 6.84], [4.97, 7.79, 7.69], [6.72, 4.58, 10.27], [1.33, 0.73, 1.37], [4.4, 3.15, 0.08], [7.39, 6.22, 3.15], [9.89, 8.37, 6.12], [6.57, 3.7, 2.03], [8.7, 3.71, 4.02], [5.82, 4.89, 7.81], [3.68, 1.7, 3.25], [8.56, 8.73, 3.66], [6.04, 2.47, 8.8], [3.69, 3.27, 8.16], [5.89, 8.64, 2.48], [8.4, 3.5, 6.58], [9.66, 1.95, 2.11], [5.43, 2.04, 6.1], [5.43, 10.53, 8.83], [2.17, 7.41, 4.23], [10.63, 7.77, 0.8], [10.28, 0.35, 10.13], [2.29, 3.28, 1.66], [2.72, 0.27, 9.18], [9.48, 10.19, 1.64], [2.26, 8.34, 9.92], [4.3, 10.11, 6.64], [2.25, 6.4, 1.48], [8.7, 5.95, 8.39], [2.95, 5.46, 6.73], [10.21, 6.65, 3.79], [6.46, 1.03, 3.52], [7.23, 1.81, 0.69], [0.29, 0.26, 6.99], [6.69, 9.67, 5.84], [1.13, 2.74, 9.56], [2.94, 4.02, 4.54], [1.21, 5.92, 8.96], [7.92, 7.48, 0.53], [3.62, 9.73, 4.04], [2.85, 1.38, 6.17], [4.7, 5.69, 2.4], [8.88, 3.03, 9.9], [1.16, 1.57, 4.16], [9.15, 4.51, 1.41], [8.77, 0.75, 5.13], [5.06, 8.03, 10.72], [0.33, 9.71, 3.95], [1.98, 8.19, 7.24], [8.47, 0.82, 8.1], [6.01, 4.19, 4.66], [0.63, 4.07, 3.43], [10.24, 8.78, 8.76], [4.17, 0.58, 0.76], [0.05, 5.53, 6.28]]}}, "density": {"method": "The volume that VASP's r²SCAN+rVV10 gave after the learned potential's quench.", "known_error": "It was 4% from the measured density (root mean square) in 45 oxide glasses and dense films.", "g_per_cm3": 6.31}, "thermal_conductivity": {"method": "Calculated by the harmonic theory of Allen and Feldman, in r²SCAN+rVV10 without spin, by our plane-wave PAW DFT code. That relaxed the cell's atoms again at its volume, to 0.003 eV/Å, and found its force constants by perturbation theory, at 500 eV and Γ. They were interpolated to 4×4×4 wavevectors, with the long-ranged forces of the Born charges. A mode's diffusivity sums its couplings to the others by the heat flux, and we gave that sum's delta function a Gaussian's standard deviation of 1.1 meV, which is four spacings of the lower half of the modes. The modes have Bose–Einstein statistics, and the structure is frozen at every temperature. Anharmonicity, the long free paths of sound waves, any electrons' heat and a film's interfaces are left out.", "known_error": "It usually reads low, and it failed its check on films. For about 55 bulk oxide glasses at room temperature, it gave a median 0.8 of the measured value, and 0.65 to 1.1 for eight in ten. About a quarter of those were measured as diffusivities, which we multiplied by our own heat capacities. For 19 oxide and nitride films the median was 0.8 too, but that range was 0.5 to 1.6, and it predicted the changes between one laboratory's films no better than assuming none. In–Zn and In–Ga–Zn oxides read 0.45 to 0.75, and no oxide of Hf or Zr could be checked. Other temperatures are nearly unchecked, and the cold values can be much lower still, as Si₃N₄'s was at 100 K.", "at_300_k_w_per_m_k": 0.694, "along_x_y_and_z_at_300_k_w_per_m_k": [0.696, 0.707, 0.679], "by_temperature_w_per_m_k": {"100 K": 0.402, "150 K": 0.521, "200 K": 0.601, "250 K": 0.656, "300 K": 0.694, "400 K": 0.741, "500 K": 0.767, "600 K": 0.782}}, "dielectric_response": {"method": "Perturbation theory in r²SCAN+rVV10 by our DFT code, on a shifted 2×2×2 mesh, with the ions' part from the harmonic modes at Γ. One soft mode can dominate that part in a cell.", "known_error": "These weren't themselves checked against measurements. In 356 oxide cells both constants were a median 2% above those of a method in VASP, whose static constant erred by about 25% against measured oxides. That one was 1.6 to 1.8 times too high for five of nine films with much La or Zr, and only 0.4 to 0.6 of the four highest measured constants, those of Nb₂O₅, SrTa₂O₆, LaLuO₃ and a bismuth borate.", "electronic_dielectric_constant": 4.09, "static_dielectric_constant": 14.5, "mean_born_charges_e": {"Ge": 3.5, "In": 3.31, "O": -2.04}}, "run_times": ["r²SCAN+rVV10 relaxation, perturbation theory with a field and Allen–Feldman sums in our DFT code (98 atoms): 611 s on 16 vCPUs (AMD EPYC)."]}